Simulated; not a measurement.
{"formula": "LaSnGe", "space_group": "Cmcm", "property": "orbital make-up of the electronic states", "method": {"name": "r²SCAN, with Löwdin's projections of the states", "program": "our DFT code", "known_error": "In our tests on 61 crystals, our DFT code and VASP agreed within 0.05 eV on a centre and 1 point on a share nine times in ten, but another choice of orbitals often changes a share by 10 to 60% of itself, and typically moves a centre by 0.1 eV, or by 0.3 for an early metal's d and 0.7 for a metal's p."}, "notes": ["Our DFT code projects the states on free atoms' orbitals, made orthogonal by Löwdin's method, and our own script averages over energy, so counts and shares are approximate.", "A shell's centre is the mean energy of the middle 80% of its filled states, over all its element's atoms, and its marks are the means around their 10% and 90% points. Its count includes its share of the bonds, so a formally empty shell has one too.", "Energies are from the Fermi level, and states are counted down to −12 eV, or −17 for La 5d, Sn 5s, Sn 5p, Ge 4s and Ge 4p. A shell may have gaps between its marks, so its centre is a mean and needn't be a level. Weight in a distant band can pull a mark far out, and the centre too.", "Densities of states are of both spins, and are converged to about 5%, except beside narrow peaks and in dips. Those at the Fermi level are averaged over about 0.1 eV, so beside a steep edge they take in its tail.", "The rest of the states lies in shells that aren't named, such as most elements' outer s, or in no orbital, as between the atoms. Most metals' empty p shells aren't projected on, so their neighbours' counts and shares take in part of that weight.", "The d shell of La is wide enough to take in part of the neighbours' states, so its weight in the filled states and at the Fermi level can be too high.", "The f shell of La is empty in the free atom, so its count is mixed in from other states, and its weight in the filled states and at the Fermi level depends much on the projection.", "These states are calculated without spin–orbit coupling, which would split Sn 5p."], "caution": "The crystal's structure or ground state is in some doubt; see the notes after the results.", "structure": {"cell": {"a": 4.27, "b": 18.887, "c": 4.037}, "sites": [["La", "4c", 0, 0.0967, 0.25], ["Sn", "4c", 0, 0.2784, 0.25], ["Ge", "4c", 0, 0.4583, 0.25]], "relaxed_in": "r²SCAN", "starting_structure": "a calculated one from the Alexandria database"}, "values": {"filled_shells": {"La 5d": {"electrons_per_atom": 2.1, "centre_eV": -2.24, "lower_mark_eV": -7.7, "upper_mark_eV": -0.3}, "La 4f": {"electrons_per_atom": 0.2, "centre_eV": -1.56, "lower_mark_eV": -5.3, "upper_mark_eV": -0.1}, "Sn 5s": {"electrons_per_atom": 1.5, "centre_eV": -6.9, "lower_mark_eV": -9.3, "upper_mark_eV": -2.6}, "Sn 5p": {"electrons_per_atom": 2.5, "centre_eV": -2.46, "lower_mark_eV": -6.9, "upper_mark_eV": -0.4}, "Ge 4s": {"electrons_per_atom": 1.3, "centre_eV": -8.42, "lower_mark_eV": -10.5, "upper_mark_eV": -4.3}, "Ge 4p": {"electrons_per_atom": 2.7, "centre_eV": -2.65, "lower_mark_eV": -6.4, "upper_mark_eV": -0.9}}, "states_at_the_fermi_level_per_eV_per_atom": 0.62, "mean_states_per_eV_per_atom_in_ranges_from_the_fermi_level": {"−1.5 to 0 eV": 0.56, "−0.3 to 0 eV": 0.62, "0 to 0.3 eV": 0.56, "0 to 1.5 eV": 0.66}, "shares_at_the_fermi_level_percent": {"La 5d": 40, "Sn 5p": 31, "Ge 4p": 14, "La 4f": 6, "Sn 5s": 4, "Ge 4s": 2, "the rest": 4}, "states_at_the_fermi_level_per_eV_per_atom_of_its_element": {"La 5d": 0.75, "La 4f": 0.11, "Sn 5s": 0.069, "Sn 5p": 0.57, "Ge 4s": 0.038, "Ge 4p": 0.27}}, "ground_state": {"method": "r²SCAN", "program": "our DFT code", "energy_above_hull_meV_per_atom": 96, "magnetic_order": "none"}, "notes_on_the_results": {"notes": ["Within 1.5 eV of the Fermi level the density of states, per eV and atom and averaged over about 0.1 eV, is highest (1.02) at +0.95 eV. Within 1.5 eV of the Fermi level it is lowest (0.38) at +0.45 eV.", "The remaining notes are on the crystal's structure and ground state.", "Another structure of this formula, one built by analogy with a form of GdSnGe, in space group Cmcm too but with its atoms arranged differently, lies 74 meV per atom below the crystal."]}, "run_times": {"this_property": ["Our DFT code, r²SCAN single point with density of states (6 atoms, 9×9×9 k-mesh, 16×16×16 k-mesh for the density of states): 37 s on 16 vCPUs (AMD EPYC)."]}}